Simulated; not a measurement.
{"material": "Al0.67Sc0.33N with Ge on 18.8% of the cation sites and compensating vacancies on 6.25% of the cation sites, stress-free", "series": ["Wurtzites with 9 Ge on cation sites and 3 cation vacancies, in a cell of 48 formula units, stress-free: the host changes", "Al0.67Sc0.33N with 9 X on cation sites and 3 cation vacancies, in a cell of 48 formula units, stress-free: the element X changes", "Al0.67Sc0.33N with 3n Ge on cation sites and n cation vacancies, in a cell of 48 formula units, stress-free: the number n changes"], "method": "Plane-wave PAW DFT in our DFT code, with static nuclei, in a neutral periodic cell of 48 formula units, Al20Sc16Ge9N48. Structures were searched with the learned potential PET-MAD, which also proposed the steps, and relaxed on r²SCAN+rVV10's forces at the k-point (¼, ¼, ¼). Values in r²SCAN, PBEsol and LDA are each relaxed again in that functional, on its own lattice, and HSE06's are single points on the r²SCAN+rVV10 structures. Energies, gaps and charges are taken on four k-points that include Γ, after a search for lower electronic states, which also tries spin in the main method, and in the others if the gap is narrow. A gap is between the last filled and the first empty level there, a defect's included. The smooth cutoff is centred at 570 eV, or 510 eV in HSE06. The cell's size and c/a are free, and it keeps its hexagonal or cubic shape. The cations are in one fixed quasi-random arrangement. Coordinations are Hoppe's effective ones, with their weighted bond lengths. PET-MAD tried each compensating vacancy or guest anion on each site in turn, separately in each stress-free phase. The layered structure is the wurtzite's own cell, relaxed with each column's mean buckling held at zero, so it needn't be a minimum. Rock salt and zinc blende have a quasi-random arrangement of their own. Two cells' levels are lined up by the mean electrostatic potential at their N atoms. There is no vibrational, surface or interface energy.", "known_errors": ["The checks against measurements give mean differences, for r²SCAN+rVV10 unless another method is named. Our marks were set beforehand. A value's is in brackets, and changes between compositions or stresses have to be within 50% of their size, with 80% going the right way.", "The lattice constant a, against AlScN and GaScN films: 0.8% off on 13 values (mark 1%); the changes are 31% off; 9 of 9 go the right way. This met our marks.", "The ratio c/a, against AlScN, AlBN, GaScN and ZnMgO films: 0.9% off on 20 values (mark 1.5%); the changes are 33% off; 12 of 12 go the right way. This met our marks.", "The HSE06 gap, against AlScN, AlBN, AlYN and ZnMgO films: 12% off on 13 values (mark 10%); the changes are 39% off; 7 of 8 go the right way. This missed our marks.", "The dopant's share past which rock salt is lower than wurtzite, against where it first appears in films: 33% off on 4 values (mark 25%). This missed our marks. It's 49% against 35 to 40% in AlScN, 37% against 58% in ZnMgO, and 19% against 30% in AlCrN.", "Other dopants weren't checked, nor the effects of vacancies or strain.", "VASP's r²SCAN+rVV10 differs by 1% on 7 energies (of 339 meV per formula unit on average).", "In undoped crystals, on 33 energies (of 350 meV per formula unit on average), the differences from the RPA are 3% for r²SCAN+rVV10, 5% for r²SCAN, 9% for PBEsol, 6% for LDA and 4% for HSE06.", "A doped cell's stress-free phases are searched twice, the second time harder. So a lower form may remain.", "Another quasi-random arrangement of the dopants changed 36 energies between phases by 5% on average, and 27 meV per formula unit at most."], "energy_over_the_wurtzite_phase_meV_per_formula_unit": {"layered hexagonal (held flat)": {"r²SCAN+rVV10": 121.1, "r²SCAN": 129.9, "PBEsol": 88.0, "LDA": 83.2, "HSE06": 120.8, "methods_agree_on_the_sign": "yes"}, "rock salt": {"r²SCAN+rVV10": 125.7, "r²SCAN": 168.9, "PBEsol": 69.7, "LDA": 48.9, "HSE06": 152.8, "methods_agree_on_the_sign": "yes"}, "zinc blende": {"r²SCAN+rVV10": 97.3, "r²SCAN": 94.6, "PBEsol": 94.2, "LDA": 100.3, "HSE06": 100.3, "methods_agree_on_the_sign": "yes"}}, "lowest_of_these": {"r²SCAN+rVV10": "wurtzite", "r²SCAN": "wurtzite", "PBEsol": "wurtzite", "LDA": "wurtzite", "HSE06": "wurtzite"}, "changes": {"from": "AlN with Sc on 33.3% of the cation sites, stress-free", "the layered hexagonal (held flat) phase's energy over the wurtzite phase's, in meV per formula unit": {"r²SCAN+rVV10": 45.5, "r²SCAN": 43.6, "PBEsol": 47.3, "LDA": 52.2, "HSE06": 46.7, "methods_agree_on_the_sign": "yes"}, "the rock salt phase's energy over the wurtzite phase's, in meV per formula unit": {"r²SCAN+rVV10": 23.8, "r²SCAN": 21.5, "PBEsol": 43.3, "LDA": 45.6, "HSE06": 43.8, "methods_agree_on_the_sign": "yes"}, "the zinc blende phase's energy over the wurtzite phase's, in meV per formula unit": {"r²SCAN+rVV10": -6.3, "r²SCAN": -7.5, "PBEsol": -4.7, "LDA": -2.9, "HSE06": -6.6, "methods_agree_on_the_sign": "yes"}, "the wurtzite phase's gap, in eV": {"r²SCAN+rVV10": -1.12, "r²SCAN": -1.16, "PBEsol": -1.05, "LDA": -0.87, "HSE06": -1.25, "methods_agree_on_the_sign": "yes"}, "the wurtzite phase's last filled and first empty levels, in eV": {"HSE06": [1.32, 0.08]}}, "phases": {"wurtzite": {"search": "PET-MAD relaxed 235 starts, of which 187 kept this phase, and r²SCAN+rVV10 refined 6.", "r²SCAN+rVV10": {"a_A": 3.296, "c_A": 4.933, "c_over_a": 1.497, "mean_u": 0.4061, "least_and_most_buckling_of_a_column_A": [0.0, 0.62], "volume_per_cation_site_A3": 23.21, "by_element": {"Al": {"coordination": 3.9, "bond_A": 1.902, "bader_charge_e": 2.49}, "Sc": {"coordination": 4.1, "bond_A": 2.089, "bader_charge_e": 1.89}, "Ge": {"coordination": 3.9, "bond_A": 1.873, "bader_charge_e": 2.06}, "N": {"coordination": 3.4, "bond_A": 1.935, "bader_charge_e": -2.05}}}, "r²SCAN": {"a_A": 3.3, "c_A": 4.953}, "PBEsol": {"a_A": 3.303, "c_A": 4.916}, "LDA": {"a_A": 3.278, "c_A": 4.863}, "gap_eV": {"r²SCAN+rVV10": 2.58, "r²SCAN": 2.59, "PBEsol": 2.14, "LDA": 2.27, "HSE06": 3.33}, "lowest_sites_found": [{"what": "cation vacancy", "bonded_sites": ["N", "N", "N", "N"], "nearest_dopant_A": 3.1, "nearest_vacancy_A": 4.5}, {"what": "cation vacancy", "bonded_sites": ["N", "N", "N", "N"], "nearest_dopant_A": 3.1, "nearest_vacancy_A": 5.9}, {"what": "cation vacancy", "bonded_sites": ["N", "N", "N", "N"], "nearest_dopant_A": 3.1, "nearest_vacancy_A": 4.5}]}, "layered hexagonal (held flat)": {"r²SCAN+rVV10": {"a_A": 3.44, "c_A": 4.34, "c_over_a": 1.262, "mean_u": 0.5, "least_and_most_buckling_of_a_column_A": [0.0, 0.0], "volume_per_cation_site_A3": 22.25, "by_element": {"Al": {"coordination": 4.3, "bond_A": 1.964, "bader_charge_e": 2.51}, "Sc": {"coordination": 4.7, "bond_A": 2.108, "bader_charge_e": 1.89}, "Ge": {"coordination": 4.3, "bond_A": 1.922, "bader_charge_e": 2.09}, "N": {"coordination": 4.0, "bond_A": 1.994, "bader_charge_e": -2.07}}}, "r²SCAN": {"a_A": 3.446, "c_A": 4.35}, "PBEsol": {"a_A": 3.447, "c_A": 4.326}, "LDA": {"a_A": 3.421, "c_A": 4.286}, "gap_eV": {"r²SCAN+rVV10": 2.29, "r²SCAN": 2.29, "PBEsol": 1.82, "LDA": 1.89, "HSE06": 3.09}, "last_filled_and_first_empty_levels'_shifts_from_the_wurtzite_phase_eV": {"HSE06": [0.24, 0.0]}}, "rock salt": {"search": "PET-MAD relaxed 211 starts, of which 211 kept this phase, and r²SCAN+rVV10 refined 6.", "r²SCAN+rVV10": {"a_A": 4.254, "volume_per_cation_site_A3": 19.24, "by_element": {"Al": {"coordination": 5.4, "bond_A": 2.046, "bader_charge_e": 2.52}, "Sc": {"coordination": 5.7, "bond_A": 2.174, "bader_charge_e": 1.9}, "Ge": {"coordination": 4.9, "bond_A": 1.982, "bader_charge_e": 2.06}, "N": {"coordination": 5.0, "bond_A": 2.071, "bader_charge_e": -2.07}}}, "r²SCAN": {"a_A": 4.262}, "PBEsol": {"a_A": 4.251}, "LDA": {"a_A": 4.215}, "gap_eV": {"r²SCAN+rVV10": 1.44, "r²SCAN": 1.49, "PBEsol": 1.01, "LDA": 0.93, "HSE06": 2.26}, "last_filled_and_first_empty_levels'_shifts_from_the_wurtzite_phase_eV": {"HSE06": [0.24, -0.84]}, "lowest_sites_found": [{"what": "cation vacancy", "bonded_sites": ["N", "N", "N", "N", "N", "N"], "nearest_dopant_A": 3.0, "nearest_vacancy_A": 3.0}, {"what": "cation vacancy", "bonded_sites": ["N", "N", "N", "N", "N", "N"], "nearest_dopant_A": 3.0, "nearest_vacancy_A": 3.0}, {"what": "cation vacancy", "bonded_sites": ["N", "N", "N", "N", "N", "N"], "nearest_dopant_A": 3.0, "nearest_vacancy_A": 3.0}]}, "zinc blende": {"search": "PET-MAD relaxed 211 starts, of which 209 kept this phase, and r²SCAN+rVV10 refined 6.", "r²SCAN+rVV10": {"a_A": 4.549, "volume_per_cation_site_A3": 23.54, "by_element": {"Sc": {"coordination": 3.9, "bond_A": 2.076, "bader_charge_e": 1.88}, "Al": {"coordination": 3.9, "bond_A": 1.899, "bader_charge_e": 2.49}, "Ge": {"coordination": 3.9, "bond_A": 1.879, "bader_charge_e": 2.0}, "N": {"coordination": 3.5, "bond_A": 1.934, "bader_charge_e": -2.04}}}, "r²SCAN": {"a_A": 4.558}, "PBEsol": {"a_A": 4.552}, "LDA": {"a_A": 4.514}, "gap_eV": {"r²SCAN+rVV10": 2.0, "r²SCAN": 2.01, "PBEsol": 1.61, "LDA": 1.61, "HSE06": 2.71}, "last_filled_and_first_empty_levels'_shifts_from_the_wurtzite_phase_eV": {"HSE06": [0.16, -0.46]}, "lowest_sites_found": [{"what": "cation vacancy", "bonded_sites": ["N", "N", "N", "N"], "nearest_dopant_A": 3.2, "nearest_vacancy_A": 3.2}, {"what": "cation vacancy", "bonded_sites": ["N", "N", "N", "N"], "nearest_dopant_A": 3.2, "nearest_vacancy_A": 3.2}, {"what": "cation vacancy", "bonded_sites": ["N", "N", "N", "N"], "nearest_dopant_A": 3.2, "nearest_vacancy_A": 3.2}]}}, "r²SCAN+rVV10_structure_of_the_wurtzite_phase": {"cell_A": [[9.889, 0.0, 0.0], [0.0, 11.419, 0.0], [0.0, 0.0, 9.866]], "fractional_positions": {"Al": "0.9992 0.0106 0.0069; 0.1607 0.2364 0.0011; 0.9984 0.1611 0.2530; 0.9999 0.0058 0.5063; 0.9922 0.1647 0.7574; 0.1578 0.9195 0.2605; 0.9900 0.4910 0.5135; 0.1707 0.9258 0.7557; 0.3329 0.1701 0.2690; 0.5048 0.4027 0.2793; 0.5031 0.7554 0.0044; 0.5124 0.9181 0.2616; 0.5101 0.7468 0.5075; 0.5012 0.9085 0.7495; 0.8338 0.2456 0.0068; 0.6644 0.1624 0.2619; 0.8277 0.2478 0.5004; 0.8377 0.9224 0.2578; 0.6816 0.5047 0.5029; 0.8447 0.9243 0.7542", "Sc": "0.1690 0.4120 0.2168; 0.9966 0.5091 0.9754; 0.1599 0.7623 0.9748; 0.1676 0.7501 0.5250; 0.3366 0.0035 0.0058; 0.4899 0.2654 0.9806; 0.3339 0.9966 0.4819; 0.3317 0.1651 0.7212; 0.5012 0.4120 0.7036; 0.3365 0.6659 0.2146; 0.3282 0.5012 0.4688; 0.3377 0.6490 0.7770; 0.6720 0.0021 0.0018; 0.8350 0.4132 0.2455; 0.8378 0.7588 0.9906; 0.6710 0.6662 0.2470", "Ge": "0.1461 0.2550 0.4987; 0.1587 0.4044 0.7657; 0.9985 0.6761 0.2548; 0.6771 0.9995 0.5061; 0.6692 0.1656 0.7557; 0.8320 0.4124 0.7579; 0.6463 0.4948 0.9984; 0.8343 0.7499 0.5158; 0.6768 0.6694 0.7566", "N": "0.9971 0.0018 0.2015; 0.1648 0.2272 0.1934; 0.9904 0.1671 0.4475; 0.1332 0.4070 0.4364; 0.0009 0.0072 0.6957; 0.1383 0.2516 0.6912; 0.9919 0.1690 0.9468; 0.1534 0.3931 0.9537; 0.9944 0.5232 0.1922; 0.1500 0.7608 0.2079; 0.9828 0.6573 0.4544; 0.1468 0.9209 0.4504; 0.9946 0.4744 0.7072; 0.1912 0.7663 0.7300; 0.9936 0.6745 0.9436; 0.1560 0.9428 0.9461; 0.3393 0.9974 0.2326; 0.5006 0.2440 0.2119; 0.3001 0.1729 0.4613; 0.5222 0.4337 0.4701; 0.3424 0.9868 0.6969; 0.5138 0.2382 0.7270; 0.3186 0.1694 0.9368; 0.5078 0.4320 0.9140; 0.3457 0.4873 0.2509; 0.5160 0.7676 0.1935; 0.3472 0.6848 0.4506; 0.5301 0.9087 0.4548; 0.3014 0.4795 0.6873; 0.5184 0.7435 0.7008; 0.3428 0.6800 0.9852; 0.5092 0.9076 0.9370; 0.6720 0.9995 0.2109; 0.8335 0.2362 0.1963; 0.6920 0.1479 0.4477; 0.8307 0.4115 0.4555; 0.6746 0.0028 0.7007; 0.8271 0.2489 0.6973; 0.6791 0.1728 0.9433; 0.8127 0.4092 0.9491; 0.6512 0.4882 0.1881; 0.8449 0.7629 0.2073; 0.6789 0.6693 0.4578; 0.8396 0.9129 0.4555; 0.6968 0.5139 0.6935; 0.8153 0.7684 0.7009; 0.6596 0.6578 0.9487; 0.8490 0.9327 0.9402"}}, "run_times": ["one phase's search with PET-MAD, and its r²SCAN+rVV10 relaxations in our DFT code, 6 runs (93 atoms): 446 to 1,418 s each on 8 vCPUs (AMD EPYC).", "one route's r²SCAN+rVV10 relaxations and elastic bands in our DFT code, with starts and steps from PET-MAD (93 atoms): 940 s on 8 vCPUs (AMD EPYC).", "r²SCAN+rVV10 single points in our DFT code, with a search for lower electronic states and Bader charges (93 atoms): 450 s on 16 vCPUs (AMD EPYC).", "the phases, bands and saddle relaxed again in r²SCAN, in our DFT code, with steps from PET-MAD (93 atoms): 629 s on 8 vCPUs (AMD EPYC).", "r²SCAN single points in our DFT code, with a search for lower electronic states (93 atoms): 325 s on 16 vCPUs (Intel Xeon).", "the phases, bands and saddle relaxed again in PBEsol, in our DFT code, with steps from PET-MAD (93 atoms): 559 s on 8 vCPUs (AMD EPYC).", "PBEsol single points in our DFT code, with a search for lower electronic states (93 atoms): 55 s on 16 vCPUs (AMD EPYC).", "the phases, bands and saddle relaxed again in LDA, in our DFT code, with steps from PET-MAD (93 atoms): 430 s on 8 vCPUs (AMD EPYC).", "LDA single points in our DFT code, with a search for lower electronic states (93 atoms): 41 s on 16 vCPUs (AMD EPYC).", "HSE06 single points in our DFT code, with a search for lower electronic states (93 atoms): 41 s on one H200."]}